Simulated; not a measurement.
{"formula": "Zn2Sn2SbAs3", "space_group": "C2", "property": "surface energy and band edges", "of": {"face": "(1 0 0)", "terminations": ["half a plane of SbAs, with ZnSn at 1.54 Å beneath it as cut", "half a plane of SbAs, with ZnSn at 1.54 Å beneath it as cut"]}, "method": {"name": "r²SCAN+rVV10 on a slab, with HSE06 for the band edges that are marked so", "program": "dft", "known_error": "In our tests on ten faces, ionisation energies were on average 0.4 eV off in HSE06 and 0.8 in r²SCAN, and up to 1.1 and 1.7 too low (MgO), and seven faces' affinities 0.3 and 0.4 eV off on average, and up to 0.9 and 1.2; the surface energy is untested."}, "notes": ["The cut leaves half of one plane on each side, and a face that ends in a whole plane can have very different values.", "The cut breaks 2.8 Sn–As (2.62 Å), 2.8 Sn–Sb (2.78 Å), 2.8 Zn–As (2.45 Å) and 2.8 Zn–Sb (2.61 Å) bonds per nm², for the two new faces together.", "The slab's two sides end in the same planes, but their atoms may lie differently, so its energy and stress are their means, and any pair of numbers has one for each.", "The slab is bare and stoichiometric. A learned potential (PET-OMat) chose its cut and starting positions, from which r²SCAN+rVV10 relaxed it, with its middle held. A reconstruction may have been missed.", "The remaining notes are on the crystal's structure and ground state.", "The ground state's two gaps alone don't show whether spin–orbit coupling has inverted the bands.", "With spin–orbit coupling a gap in r²SCAN+rVV10 is usually too narrow, unless the bands are inverted, so it needn't be nearer the real one than the gap without."], "caution": "Some of these results are doubtful; see the notes after them.", "structure": {"cell": {"a": 13.328, "b": 5.943, "c": 5.956, "beta": 116.46}, "sites": [["Zn", "4c", 0.1314, 0, 0.8672], ["Sn", "4c", 0.1276, 0.4761, 0.3874], ["Sb", "2a", 0, 0.7682, 0], ["As", "2b", 0, 0.2106, 0.5], ["As", "4c", 0.2498, 0.7372, 0.7707]], "relaxed_in": "r²SCAN+rVV10", "starting_structure": "a calculated one from the Open Quantum Materials Database", "slab": {"atoms": 64, "thickness_A": 23.9, "surface_cell": {"a": 5.96, "b": 11.89, "gamma": 90.0}}}, "values": {"mean_surface_energy_J_per_m2": 0.76, "ionisation_energy_eV": [4.84, 4.84], "electron_affinity_eV": [4.67, 4.67], "ionisation_energy_hse06_eV": [4.99, 5.0], "electron_affinity_hse06_eV": [4.47, 4.47], "mean_tensile_surface_stress_averaged_over_directions_N_per_m": 1.1, "outer_atoms_move_out_from_slab_middle_A": [{"Sb": 0.13, "As": 0.03}, {"Sb": 0.13, "As": 0.03}]}, "ground_state": {"method": "r²SCAN+rVV10", "program": "dft", "energy_above_hull_meV_per_atom": 14, "magnetic_order": "none"}, "notes_on_the_results": {"notes": ["Relaxing forms new Sb–As bonds of 2.70 Å.", "It moves Sn atoms by up to 1.1 Å, so the values are of a face that has rearranged, and may no longer end as it was cut.", "The values leave out spin–orbit coupling, which takes the crystal's gap from 0.17 to 0.06 eV, and can move both band edges. If it inverts the bands, the real face may have states that cross the gap.", "Another cut of this face gives 0.86 J/m².", "The remaining notes are on the crystal's structure and ground state.", "In r²SCAN+rVV10, a gap as narrow as this crystal's is often half the real one, or less."]}, "run_times": {"this_property": ["The learned potential PET-OMat, first guess at the structure, which DFT may not use (8 atoms): 7 s on 4 vCPUs (Intel Xeon).", "The learned potential PET-OMat, screening and relaxations of candidate slabs, 4 runs (at most 128 atoms): from 42 s (1 face) to 4.9 min (15 faces) on 16 vCPUs (AMD EPYC), summing to 8.0 min.", "r²SCAN+rVV10 single point, 31 runs: from 24 s (24 atoms, 12 k-points, cell with vacuum) to 4.0 min (64 atoms, 40 k-points, cell with vacuum) on 16 vCPUs, summing to 52 min.", "r²SCAN+rVV10 single point, 7 runs: from 21 s (8 atoms, 150 k-points) to 3.4 min (8 atoms, 1,040 k-points) on 4 vCPUs (Intel Xeon), summing to 7.1 min.", "r²SCAN+rVV10 single point, 4 runs: from 4 s (16 atoms, 90 k-points) to 7 s (32 atoms, 100 k-points, cell with vacuum) on one H100 GPU, summing to 22 s.", "r²SCAN+rVV10 relaxation in a fixed cell (24 atoms, 16 k-points, cell with vacuum, 10 steps): 7 s on one H100 GPU.", "r²SCAN+rVV10 relaxation in a fixed cell, 13 runs (cell with vacuum): from 34 s (24 atoms, 16 k-points, 5 steps) to 6.5 min (48 atoms, 8 k-points, 17 steps) on 16 vCPUs, summing to 36 min.", "HSE06 single point with band energies, 2 runs (8 atoms, 75 k-points): 35 s (bands at 3 k-points) and 45 s (bands at 5 k-points) on 16 vCPUs.", "r²SCAN+rVV10 single point with band energies, 2 runs (8 atoms, bands at 1 k-point): 14 s (75 k-points) and 17 s (5×5×5 k-mesh) on 4 vCPUs (AMD EPYC).", "r²SCAN+rVV10 single point with band energies, 4 runs (64 atoms, cell with vacuum): from 3.5 min (15 k-points, bands at 18 k-points) to 4.5 min (15 k-points, bands at 22 k-points) on 16 vCPUs (AMD EPYC), summing to 16 min.", "HSE06 single point, 2 runs (24 atoms, 12 k-points, cell with vacuum): 20 to 23 min each on 16 vCPUs (AMD EPYC).", "HSE06 single point, 4 runs (48 atoms, 6 k-points, cell with vacuum): 30 to 52 min each on 32 vCPUs (AMD EPYC), summing to 2.5 h.", "Together these used 121 vCPU-hours and 29 s of an H100.", "These runs were for 8 cuts of its faces together."]}}